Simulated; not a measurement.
{"formula": "SbNH3F6", "space_group": "C2/c", "property": "effective masses", "method": {"name": "r²SCAN+rVV10 without spin–orbit coupling or phonons, as the bare bands' conductivity masses, averaged over each edge's carriers at 300 K", "program": "The DFT code and BoltzTraP2 26.3.1"}, "notes": ["A carrier's mass is the harmonic mean over directions.", "The distance to the next band is the least at one k-point, among the states within 0.1 eV of the edge.", "A density-of-states mass gives the effective density of states at 300 K, and can lie under the conductivity mass where a band isn't parabolic.", "Coordinates of k are in the reciprocal axes of the conventional cell.", "The remaining notes are on the crystal's structure and ground state.", "In a crystal of molecules, the gap in r²SCAN+rVV10 was typically 35 to 45% narrower than by G₀W₀ in our tests."], "caution": "Some of these results are doubtful; see the notes after them.", "structure": {"cell": {"a": 7.235, "b": 12.284, "c": 10.318, "beta": 91.67}, "sites": [["Sb", "4a", 0, 0, 0], ["Sb", "4e", 0, 0.345, 0.25], ["N", "8f", 0.0162, 0.337, 0.681], ["H", "8f", 0.0125, 0.2575, 0.6472], ["H", "8f", 0.0864, 0.3818, 0.8666], ["H", "8f", 0.1445, 0.3704, 0.6644], ["F", "8f", 0.0205, 0.116, 0.6212], ["F", "8f", 0.0845, 0.3393, 0.4258], ["F", "8f", 0.1051, 0.0941, 0.3781], ["F", "8f", 0.1658, 0.4588, 0.2131], ["F", "8f", 0.1848, 0.2438, 0.2056], ["F", "8f", 0.2394, 0.0517, 0.0497]], "relaxed_in": "r²SCAN+rVV10", "starting_structure": "a calculated one from the Materials Project"}, "values": {"electron_mass_mₑ": 0.98, "electron_masses_by_direction_mₑ": {"along b": 0.85, "along a": 0.85, "normal to the ab plane": 1.4}, "electron_density_of_states_mass_mₑ": 0.98, "effective_density_of_conduction_states_at_300_K_per_cm3": 2.4e+19, "conduction_bottom_at": "Γ", "distance_to_the_next_conduction_band_eV": 0.4, "hole_mass_mₑ": 25, "hole_masses_by_direction_mₑ": {"along [10−1]": 20, "at 21° from [101]": 29, "along b": 30}, "hole_density_of_states_mass_mₑ": 20, "effective_density_of_valence_states_at_300_K_per_cm3": 2.2e+21, "valence_top_at": "zone-boundary point k = (0, 1, 0)", "distance_to_the_next_valence_band_eV": 0.0}, "ground_state": {"method": "r²SCAN+rVV10", "program": "dft", "energy_above_hull_meV_per_atom": 39, "magnetic_order": "none"}, "notes_on_the_results": {"notes": ["The interpolation failed our checks on a uniform k-mesh of 120 points, so these masses are from one of 320, with any finer points near the band edges."], "on_the_method": {"known_error": "We have no test on crystals of molecules or on bands as narrow as its holes', whose masses depend strongly on the functional, and whose real carriers often hop as small polarons."}}, "run_times": {"this_property": ["r²SCAN+rVV10 single point with band energies, 14 runs (44 atoms, 24 k-points): from 6 s (bands at 1 k-point) to 60 s (bands at 580 k-points) on 16 vCPUs, summing to 7.4 min.", "BoltzTraP2, band interpolation and Boltzmann transport (44 atoms, 18 bands, 359 irreducible k-points): 21 s on 4 vCPUs (AMD EPYC).", "BoltzTraP2, band interpolation and Boltzmann transport (44 atoms, 18 bands, 1,321 irreducible k-points): 89 s on 32 vCPUs (Intel Xeon).", "Together these used 2.8 vCPU-hours."]}}